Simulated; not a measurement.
{"subject": "A step of wet etching: the Ge–H bond of Ge(SiH₃)(OH)₂–H, attacked in water by water, with 3 further water molecules", "context": "The cluster is a free molecule that stands for one site of SiGe, with no lattice to hold it. The etchant is met in rinses and every aqueous bath. Clusters and etchants are crossed systematically, so this needn't be a workable etch, and one step's rate isn't a film's etch rate.", "cluster_smiles": "[OH][Ge:1]([OH])([SiH3])[H:2]", "etchant_smiles": "[OH2:3]", "numbered_atoms": "1 is the centre, 2 leaves it, and 3 or an atom like it attacks. Protons on N, O, S and halogens are free to move, so the names are of the starting forms.", "total_charge": 0, "method": {"search": "A learned potential (OrbMol-v2), with a correction for the solvent that we fitted to DFT, searched at random for the complexes, intermediates and saddles, with protons passing directly or by way of the other molecules. It kept only paths on which the named etchant breaks the named bond, though a water may bind the centre too, and which leave the cluster's other bonds whole. So an attack by another of the molecules, on another bond or on a capping group may be faster. Most of that search ran on a quicker network that we taught to copy the potential, which then refined the lowest. All structures are closed shells, so no path by way of radicals, or of the solid's own electrons and holes, was searched.", "structures_and_vibrations": "B3LYP-D4 in PySCF, in a C-PCM continuum of water with SMD's radii (but at least 2 Å for metals), then converged the lowest candidates, followed each saddle downhill to both its ends by relaxations in short steps, and gave the vibrations, by differences of its forces. Its basis is def2-SVP on H to F, and def2-TZVP on heavier atoms without the main groups' f functions, with diffuse functions on N, chalcogens and halogens. Every structure, vibration and energy here is from DFT or beyond. ", "energies": "Final energies are single points by PySCF, in the def2-TZVPD basis with density fitting, in SMD's continuum of water at 25 °C, with SMD18's radii for Br and I and at least 2 Å for each metal. Elements past Kr have def2's scalar-relativistic core potentials, and there is no other relativity, no spin–orbit coupling and no counterpoise correction. The second continuum is C-PCM, with 1.2 times the van der Waals radii (1.32 Å for H, and at least 2.4 Å for metals) and no surface tensions. The values in a vacuum are on the same structures. There most ions with two or more negative charges don't bind their last electrons, which only the basis holds in. CCSD(T) is a composite estimate of its basis limit in a vacuum, with ωB97M-V's solvation energy added: Hartree–Fock in quadruple zeta, MP2's correlation extrapolated from triple and quadruple zeta (both by PySCF), and Psi4's DLPNO-CCSD(T) less its local MP2 in triple zeta, with its normal cut-offs, but for a tight one on pairs and looser ones on triples. The bases are jun-cc-pV(n+d)Z for H, B to F and Al to Cl, cc-pwCVnZ for the d block, and aug-cc-pwCVnZ less its highest diffuse shell for the heavier p block, with core potentials from Cu on. The d block's outer cores and the heavier p block's d shells are correlated, and other cores are frozen. On 14 small reactions of ours, the local approximation was 0.014 eV (0.6% of their mean size) from canonical CCSD(T) on average, and at most 0.04 eV (3%), and bound every complex a little too weakly.", "charges_and_bond_orders": "Charges, Wiberg's bond orders (both in intrinsic atomic orbitals) and frontier levels are ωB97M-V's in SMD. Atoms are numbered by their lines in that point's own structure, and angles are in degrees.", "free_energies": "A free energy adds to each method's energy the zero-point and thermal terms of a rigid rotor and harmonic oscillator, with Grimme's free-rotor entropy for soft modes, at 1 mol/L. Each state is the lowest arrangement that was found for it, with no symmetry number or entropy of conformers, so values are for one bond. Changes of conformer and of hydrogen bonds, the moves of protons away from an intermediate's centre or within the reactants' and products' complexes, and a metal's uptake of water are all taken to be fast.", "barriers_and_rates": "The barrier is the largest rise in free energy along the path, from the separate reactants, their complex, or any intermediate that is reached before that rise's top. B3LYP-D4, with estimated thermal terms, judges which minima off the path are so reached. But where such a minimum seemed deep enough to raise the barrier, and its way in lay within about 30 kJ/mol of that top, ωB97M-V at 25 °C settles it for all methods. Every method's barrier is along the path that is lowest by ωB97M-V, which needn't be its own lowest. Rates are Eyring's, with no tunnelling or recrossing. The continuum is that of pure water at 25 °C at every temperature, which is a rough stand-in for a hot or concentrated bath, and its own entropy is counted in the energy. Bringing molecules together costs a gas's entropy here, so a barrier from the separate reactants probably grows too fast with temperature, by roughly 15 kJ/mol in 100 K, and these rates give no reliable activation energy."}, "known_errors": "These calculations missed their check against measurements, in every method. On 31 measured rates of molecules in water, ωB97M-V's barriers are 13 kJ/mol (17%) off on average, which is over a hundredfold in rate. It orders 49 of 53 clearly different pairs of molecules' rates rightly, but its differences are about as far off as the measured ones are large. Against 19 etch rates of Si, Ge and their compounds, each taken as one site's barrier, it's 27 kJ/mol (30%) off, and orders only 16 of 21 clear pairs rightly, so it doesn't predict selectivities. Its 22 activation energies are 30 kJ/mol (51%) too low on average. No molecule tested an oxidation, fluoride's attack on Si, or any bond of Si or Ge but Si–O, and nothing tested HfO₂, ZrO₂, a low-k film or any III–V compound but AlN. For bonds of Ge, ωB97M-V rightly makes SiGe slower than Si in TMAH, but with a barrier 40 kJ/mol (46%) too high. That of Ge in H₂O₂ is 57 (83%) too high, which wrongly makes it slower than Si there, though it really etches far faster. In our own tests, three new searches in place of the one, with an earlier and less thorough way of following them up, moved 102 barriers by 4 kJ/mol (6%) on average, 13 of them by over 10, and by at most 26. Converging and vibrating the structures again in a triple-zeta basis on every atom moved 21 smaller cases' barriers by 1.2 kJ/mol (1.4%) on average, and by at most 4. The forces leave out the grid's response. Adding it, on a finer grid, moved 34 structures' free energies by 0.3 kJ/mol on average (0.4% of a typical barrier), and by at most 3.", "separate_reactants": {"about": "The zero of every level is the cluster alone at 1 mol/L, and the etchant together with its waters at 13.8 mol/L, which is pure water's 55.3 shared among such clusters, each in the continuum.", "cluster": {"centre": "Ge2", "centre's_charge": 1.02, "centre's_neighbours": [{"atoms": "Ge2–H6", "group": "H, which leaves", "length_ang": 1.54, "bond_order": 0.91, "charge": -0.11}, {"atoms": "Ge2–O1", "group": "OH", "length_ang": 1.821, "bond_order": 0.75, "charge": -0.89, "hydrogen_bonds_accepted": 0, "angle_from_the_leaving_atom": 108}, {"atoms": "Ge2–O3", "group": "OH", "length_ang": 1.821, "bond_order": 0.75, "charge": -0.89, "hydrogen_bonds_accepted": 0, "angle_from_the_leaving_atom": 108}, {"atoms": "Ge2–Si4", "group": "SiH₃", "length_ang": 2.389, "bond_order": 0.96, "charge": 0.44, "angle_from_the_leaving_atom": 122}], "highest_filled_eV": -10.414, "lowest_empty_eV": 0.973}, "etchant_with_its_waters": {"molecules": "4 H₂O", "highest_filled_eV": -11.552}}, "mechanism": "associative: the centre takes a new group, and the bond breaks afterwards", "lowest_path_found": [{"point": "the reactants' complex", "molecules": "GeSiH₆O₂ + 4 H₂O", "free_energy_at_25_C_kJ_per_mol": {"ωB97M-V": 12.4, "PBE0-D3(BJ)": 6.8, "r²SCAN-D4": 5.4, "LC-ωPBE-D3(BJ)": 12.2, "ωB97M-V in C-PCM": 9.4}, "energy_without_thermal_terms_by_ωB97M-V_kJ_per_mol": -37.7, "centre": "Ge2", "centre's_charge": 0.99, "centre's_neighbours": [{"atoms": "Ge2–H5", "group": "H, which leaves", "length_ang": 1.537, "bond_order": 0.92, "charge": -0.09}, {"atoms": "Ge2–O1", "group": "OH", "length_ang": 1.821, "bond_order": 0.74, "charge": -0.86, "hydrogen_bonds_accepted": 1, "angle_from_the_leaving_atom": 103}, {"atoms": "Ge2–O3", "group": "OH", "length_ang": 1.821, "bond_order": 0.74, "charge": -0.86, "hydrogen_bonds_accepted": 1, "angle_from_the_leaving_atom": 109}, {"atoms": "Ge2–Si4", "group": "SiH₃", "length_ang": 2.394, "bond_order": 0.95, "charge": 0.42, "angle_from_the_leaving_atom": 121}]}, {"point": "saddle 1", "what": "Between the two ends of its descents, Ge2–O9 forms, H18 moves from O8 to O7 and H19 moves from O9 to O8.", "unstable_mode_per_cm": "768i", "that_mode_mostly_changes": ["O8–H18", "O7–H18"], "free_energy_at_25_C_kJ_per_mol": {"ωB97M-V": 95.4, "PBE0-D3(BJ)": 85.6, "r²SCAN-D4": 71.7, "LC-ωPBE-D3(BJ)": 95.2, "ωB97M-V in C-PCM": 95.7}, "energy_without_thermal_terms_by_ωB97M-V_kJ_per_mol": 45.6, "note": "By ωB97M-V, with the thermal terms, it lies under a neighbouring minimum, and so is no barrier from that side.", "centre": "Ge2", "centre's_charge": 0.98, "centre's_neighbours": [{"atoms": "Ge2–H5", "group": "H, which leaves", "length_ang": 1.54, "bond_order": 0.89, "charge": -0.13}, {"atoms": "Ge2–O1", "group": "OH", "length_ang": 1.876, "bond_order": 0.64, "charge": -0.84, "hydrogen_bonds_accepted": 1, "angle_from_the_leaving_atom": 120}, {"atoms": "Ge2–O3", "group": "OH", "length_ang": 1.973, "bond_order": 0.52, "charge": -0.91, "hydrogen_bonds_accepted": 1, "angle_from_the_leaving_atom": 86}, {"atoms": "Ge2–Si4", "group": "SiH₃", "length_ang": 2.391, "bond_order": 0.94, "charge": 0.41, "angle_from_the_leaving_atom": 126}, {"atoms": "Ge2–O9", "group": "OH", "length_ang": 2.03, "bond_order": 0.45, "charge": -0.87, "hydrogen_bonds_accepted": 1, "angle_from_the_leaving_atom": 84}], "other_changing_bonds": [{"atoms": "O7–H18", "length_ang": 1.194, "bond_order": 0.44}, {"atoms": "O8–H18", "length_ang": 1.233, "bond_order": 0.4}, {"atoms": "O8–H19", "length_ang": 1.064, "bond_order": 0.59}, {"atoms": "O9–H19", "length_ang": 1.447, "bond_order": 0.25}]}, {"point": "intermediate 1", "what": "an adduct", "molecules": "GeSiH₇O₃⁻ + H₃O⁺ + 2 H₂O", "free_energy_at_25_C_kJ_per_mol": {"ωB97M-V": 98.8, "PBE0-D3(BJ)": 91.0, "r²SCAN-D4": 78.9, "LC-ωPBE-D3(BJ)": 100.9, "ωB97M-V in C-PCM": 100.8}, "energy_without_thermal_terms_by_ωB97M-V_kJ_per_mol": 40.9, "centre": "Ge2", "centre's_charge": 0.98, "centre's_neighbours": [{"atoms": "Ge2–H5", "group": "H, which leaves", "length_ang": 1.541, "bond_order": 0.89, "charge": -0.13}, {"atoms": "Ge2–O1", "group": "OH", "length_ang": 1.893, "bond_order": 0.61, "charge": -0.82, "hydrogen_bonds_accepted": 1, "angle_from_the_leaving_atom": 121}, {"atoms": "Ge2–O3", "group": "OH", "length_ang": 1.979, "bond_order": 0.5, "charge": -0.9, "hydrogen_bonds_accepted": 1, "angle_from_the_leaving_atom": 86}, {"atoms": "Ge2–Si4", "group": "SiH₃", "length_ang": 2.392, "bond_order": 0.94, "charge": 0.4, "angle_from_the_leaving_atom": 127}, {"atoms": "Ge2–O9", "group": "OH", "length_ang": 1.998, "bond_order": 0.49, "charge": -0.91, "hydrogen_bonds_accepted": 1, "angle_from_the_leaving_atom": 85}]}, {"point": "saddle 2", "what": "Between the two ends of its descents, Ge2–H5 breaks and H17 moves from O7 to H5.", "unstable_mode_per_cm": "1013i", "that_mode_mostly_changes": ["H5–H17", "O7–H17"], "free_energy_at_25_C_kJ_per_mol": {"ωB97M-V": 141.9, "PBE0-D3(BJ)": 127.4, "r²SCAN-D4": 110.6, "LC-ωPBE-D3(BJ)": 145.3, "ωB97M-V in C-PCM": 141.1}, "energy_without_thermal_terms_by_ωB97M-V_kJ_per_mol": 101.6, "centre": "Ge2", "centre's_charge": 1.19, "centre's_neighbours": [{"atoms": "Ge2–H5", "group": "H, which leaves", "length_ang": 1.849, "bond_order": 0.37, "charge": -0.27}, {"atoms": "Ge2–O1", "group": "OH", "length_ang": 1.884, "bond_order": 0.63, "charge": -0.93, "hydrogen_bonds_accepted": 0, "angle_from_the_leaving_atom": 178}, {"atoms": "Ge2–O3", "group": "OH", "length_ang": 1.843, "bond_order": 0.67, "charge": -0.84, "hydrogen_bonds_accepted": 1, "angle_from_the_leaving_atom": 84}, {"atoms": "Ge2–Si4", "group": "SiH₃", "length_ang": 2.393, "bond_order": 0.9, "charge": 0.42, "angle_from_the_leaving_atom": 85}, {"atoms": "Ge2–O6", "group": "OH", "length_ang": 1.843, "bond_order": 0.67, "charge": -0.84, "hydrogen_bonds_accepted": 1, "angle_from_the_leaving_atom": 84}], "other_changing_bonds": [{"atoms": "H5–H17", "length_ang": 1.031, "bond_order": 0.38}, {"atoms": "O7–H17", "length_ang": 1.208, "bond_order": 0.44}]}, {"point": "the products' complex", "molecules": "GeSiH₆O₃ + H₂ + 3 H₂O", "free_energy_at_25_C_kJ_per_mol": {"ωB97M-V": -8.3, "PBE0-D3(BJ)": -4.7, "r²SCAN-D4": -16.6, "LC-ωPBE-D3(BJ)": -4.5, "ωB97M-V in C-PCM": -13.9}, "energy_without_thermal_terms_by_ωB97M-V_kJ_per_mol": -30.9, "centre": "Ge2", "centre's_charge": 1.31, "centre's_neighbours": [{"atoms": "Ge2–H5", "group": "H₂, which leaves", "length_ang": 3.747, "bond_order": 0, "charge": -0.0}, {"atoms": "Ge2–O1", "group": "OH", "length_ang": 1.789, "bond_order": 0.8, "charge": -0.89, "hydrogen_bonds_accepted": 0}, {"atoms": "Ge2–O3", "group": "OH", "length_ang": 1.792, "bond_order": 0.79, "charge": -0.9, "hydrogen_bonds_accepted": 0}, {"atoms": "Ge2–Si4", "group": "SiH₃", "length_ang": 2.39, "bond_order": 0.93, "charge": 0.44}, {"atoms": "Ge2–O8", "group": "OH", "length_ang": 1.826, "bond_order": 0.69, "charge": -0.85, "hydrogen_bonds_accepted": 1}]}], "barrier": {"at_25_C_kJ_per_mol": {"ωB97M-V": 141.9, "PBE0-D3(BJ)": 127.4, "r²SCAN-D4": 110.6, "LC-ωPBE-D3(BJ)": 145.3, "ωB97M-V in C-PCM": 141.1}, "range_over_the_methods_kJ_per_mol": 34.7, "that_range_as_percent_of_ωB97M-V's_barrier": 24, "by_ωB97M-V_it_runs": "from the separate reactants to saddle 2", "its_parts_by_ωB97M-V_kJ_per_mol": {"energy_in_a_vacuum": 81.8, "the_continuum": 19.8, "zero_point_energy": -5.8, "thermal_enthalpy": -2.9, "minus_T_times_entropy": 48.9}, "the_same_rise_by_the_structures'_B3LYP-D4_kJ_per_mol": 140.2}, "rates": [{"celsius": 25, "barrier_by_ωB97M-V_kJ_per_mol": 141.9, "log10_of_the_rate_per_second_in_pure_water": {"ωB97M-V": -12.1, "PBE0-D3(BJ)": -9.5, "r²SCAN-D4": -6.6, "LC-ωPBE-D3(BJ)": -12.7, "ωB97M-V in C-PCM": -11.9}}, {"celsius": 80, "barrier_by_ωB97M-V_kJ_per_mol": 151.3, "log10_of_the_rate_per_second_in_pure_water": {"ωB97M-V": -9.5, "PBE0-D3(BJ)": -7.4, "r²SCAN-D4": -4.9, "LC-ωPBE-D3(BJ)": -10.0, "ωB97M-V in C-PCM": -9.4}}, {"celsius": 160, "barrier_by_ωB97M-V_kJ_per_mol": 164.9, "log10_of_the_rate_per_second_in_pure_water": {"ωB97M-V": -6.9, "PBE0-D3(BJ)": -5.2, "r²SCAN-D4": -3.2, "LC-ωPBE-D3(BJ)": -7.3, "ωB97M-V in C-PCM": -6.8}}], "net_reaction": {"about": "That bond's reaction with the neutral reagent, between separate molecules in the continuum with no explicit water, each at 1 mol/L but for water, which is pure. Against eight measured equilibria, ωB97M-V's net reactions are 28 kJ/mol (109%) too favourable for the four in which HF replaces a borate's OH, and 6 (47%) off on average for the rest.", "smiles": "O + [OH][GeH]([OH])[SiH3] >> [H][H] + [OH][Ge]([OH])([OH])[SiH3]", "free_energy_at_25_C_kJ_per_mol": {"ωB97M-V": -24.1, "PBE0-D3(BJ)": -19.6, "r²SCAN-D4": -32.7, "LC-ωPBE-D3(BJ)": -20.0, "CCSD(T)": -22.8, "ωB97M-V in C-PCM": -29.4}, "energy_without_thermal_terms_by_ωB97M-V_kJ_per_mol": -11.9}, "other_saddles_or_held_points": {"about": "These are the structures' own B3LYP-D4 energies, with no thermal terms, above the reactants' complex. None is on the paths above.", "list": [{"between": ["the reactants' complex", "a side reaction's product"], "is_a_saddle": true, "energy_kJ_per_mol": 92.7, "changing_bonds_ang": ["O–Ge 2.18", "O–H 1.05", "Ge–O 2.15", "O–H 1.17", "O–H 1.48", "O–H 1.26"]}, {"between": ["the reactants' complex", "the products' complex"], "is_a_saddle": true, "energy_kJ_per_mol": 151.7, "changing_bonds_ang": ["Ge–H 1.89", "H–H 1.08", "O–H 1.16"]}]}, "starts_in_the_search": 9908, "series": ["Ge–H, with OH or SiH₃ on the centre, in which what changes is the number of SiH₃ groups on the centre", "Ge(SiH₃)–H, with H or OH on the centre, in which what changes is the number of OH groups on the centre", "Ge(SiH₃)(OH)₂–H with each etchant"], "structures_ang": {"the separate cluster": ["O 0.679 1.794 0.522", "Ge 0.283 0.341 -0.503", "O 1.785 -0.688 -0.559", "Si -1.330 -0.910 0.736", "H 1.128 2.487 0.011", "H -0.002 0.835 -1.933", "H 2.411 -0.379 -1.233", "H -2.564 -0.099 0.873", "H -1.626 -2.170 0.012", "H -0.765 -1.211 2.075"], "the reactants' complex": ["O 0.916 -0.752 1.048", "Ge 0.851 0.998 0.549", "O 0.050 1.040 -1.086", "Si -0.587 2.268 1.981", "H 2.332 1.371 0.383", "O 1.564 -0.398 -2.854", "O -1.679 -1.583 1.349", "O 2.104 -2.240 -0.904", "O -2.337 -0.262 -0.955", "H 0.004 -1.101 1.223", "H 0.603 0.583 -1.772", "H -1.971 1.757 1.833", "H -0.529 3.696 1.585", "H -0.136 2.113 3.385", "H 1.818 -1.108 -2.211", "H 2.397 0.031 -3.101", "H -2.020 -1.096 0.556", "H -2.100 -1.152 2.109", "H 1.604 -3.061 -1.020", "H 1.656 -1.765 -0.157", "H -3.041 0.400 -0.885", "H -1.499 0.260 -1.056"], "saddle 1": ["O 0.176 0.313 -1.467", "Ge -0.017 -0.886 -0.038", "O 1.935 -0.870 0.248", "Si -0.293 -3.157 -0.735", "H -0.134 -0.365 1.406", "O 2.217 1.671 1.133", "O 0.049 2.569 -0.150", "O -2.104 1.908 0.729", "O -1.995 -0.442 -0.138", "H 1.084 0.262 -1.806", "H 2.456 -1.149 -0.521", "H -0.750 -3.981 0.415", "H -1.318 -3.235 -1.809", "H 0.984 -3.720 -1.245", "H 2.195 0.722 0.816", "H 2.213 1.617 2.100", "H 0.812 2.354 0.466", "H -0.994 2.305 0.368", "H -2.129 0.904 0.375", "H 0.108 1.808 -0.813", "H -2.136 1.867 1.698", "H -2.361 -0.497 -1.033"], "intermediate 1": ["O 0.167 0.360 -1.372", "Ge -0.084 -0.925 -0.005", "O 1.874 -0.832 0.264", "Si -0.191 -3.163 -0.841", "H -0.191 -0.491 1.470", "O 2.162 1.532 1.411", "O 0.281 2.497 -0.033", "O -2.088 1.959 0.817", "O -2.046 -0.549 -0.075", "H -0.642 0.434 -1.902", "H 2.376 -0.947 -0.557", "H -0.395 -4.109 0.289", "H -1.324 -3.312 -1.791", "H 1.073 -3.525 -1.535", "H 3.029 1.921 1.215", "H 2.161 0.621 0.974", "H 1.026 2.226 0.625", "H -0.630 2.382 0.427", "H -2.151 1.008 0.484", "H 0.277 1.691 -0.697", "H -2.227 1.909 1.775", "H -2.456 -0.690 -0.942"], "saddle 2": ["O 0.932 1.146 2.509", "Ge 0.862 0.487 0.746", "O -0.552 1.555 0.242", "Si 3.120 0.989 0.129", "H 0.725 -0.178 -0.974", "O 0.331 -1.207 1.239", "O -1.048 -1.100 -1.982", "O -2.603 0.930 -1.378", "O -1.410 -2.820 -0.026", "H 0.090 1.042 2.979", "H -0.756 2.181 0.955", "H 3.058 1.890 -1.049", "H 3.755 -0.292 -0.271", "H 3.907 1.627 1.214", "H -1.736 -0.372 -1.867", "H 0.368 -1.289 2.206", "H -0.083 -0.605 -1.449", "H -1.297 -1.819 -1.319", "H -1.885 1.256 -0.771", "H -2.693 1.608 -2.065", "H -0.805 -2.264 0.533", "H -2.279 -2.764 0.400"], "the products' complex": ["O -0.916 -0.735 -0.928", "Ge 0.762 -1.028 -0.380", "O 1.775 0.432 -0.616", "Si 1.726 -2.911 -1.493", "H -0.514 1.617 -2.707", "O 0.458 2.718 0.123", "O -1.339 0.157 2.805", "O 0.544 -1.248 1.419", "O -1.923 1.412 0.491", "H -1.335 0.040 -0.482", "H -0.669 2.125 -3.252", "H 0.863 -4.087 -1.233", "H 1.788 -2.611 -2.942", "H 3.084 -3.123 -0.940", "H 0.751 3.045 0.986", "H -0.446 2.351 0.282", "H -0.652 -0.397 2.357", "H -1.996 -0.473 3.137", "H -2.813 1.786 0.411", "H 1.388 -1.345 1.890", "H -1.863 1.007 1.396", "H 1.326 1.268 -0.324"]}, "run_times": ["search by a learned potential (OrbMol-v2) plus a model of solvation, 3 runs (11 to 22 atoms): 84 to 1,136 s each on 16 vCPUs (AMD EPYC).", "convergence of saddles, with the descents to their ends, by B3LYP-D4 in C-PCM water, in PySCF, 4 runs (22 atoms): 322 to 849 s each on 8 vCPUs (AMD EPYC, Intel Xeon).", "relaxation of the lowest candidates by B3LYP-D4 in C-PCM water, in PySCF, 3 runs (22 atoms): 208 to 298 s each on 8 vCPUs (AMD EPYC, Intel Xeon).", "vibrations by B3LYP-D4 in C-PCM water, in PySCF, 5 runs (22 atoms): 354 to 601 s each on 16 vCPUs (AMD EPYC, Intel Xeon).", "def2-TZVPD single points in PySCF, in four functionals in SMD water, and in ωB97M-V also in C-PCM and a vacuum, 11 runs (2 to 22 atoms): 5 to 780 s each on 4 vCPUs (AMD EPYC, Intel Xeon).", "search by a learned potential (OrbMol-v2) plus a model of solvation, 3 runs (2 to 10 atoms): 10 to 291 s each on 4 vCPUs (AMD EPYC).", "relaxation of the lowest candidates by B3LYP-D4 in C-PCM water, in PySCF, 5 runs (2 to 12 atoms): 12 to 133 s each on 4 vCPUs (AMD EPYC).", "vibrations by B3LYP-D4 in C-PCM water, in PySCF, 5 runs (2 to 12 atoms): 4 to 236 s each on 4 vCPUs (AMD EPYC, Intel Xeon)."]}